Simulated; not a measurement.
{"formula": "C8H8ClN3O5Ru", "space_group": "P-1", "property": "electric field gradients and quadrupole couplings", "method": {"name": "r²SCAN+rVV10", "program": "dft", "known_error": "In our tests on 74 crystals, 83 quadrupole couplings of various elements lay typically 10% from the measured ones, and within 25% four times in five, though small ones can be far off."}, "notes": ["The gradients are for atoms at rest. Vzz is the tensor's principal value of largest size. A coupling is the size of eQVzz/h, for the isotope's tabulated quadrupole moment Q (Stone, IAEA, INDC(NDS)-0833, 2021). A site's number counts its element's sites in the structure's order.", "Our tests had no ²H, and no ¹⁴N in a molecule. Where water or a CH₃, NH₃ or NH₄ group turns, a measured coupling is an average, and can be far smaller.", "The remaining notes are on the crystal's structure and ground state.", "In a crystal of molecules, the gap in r²SCAN+rVV10 was typically 35 to 45% narrower than by G₀W₀ in our tests."], "caution": "Some of these results are doubtful; see the notes after them.", "values": {"sites": {"Ru": {"Vzz_1e21_V_per_m2": 7.23, "asymmetry": 0.91, "isotope": "101Ru", "quadrupole_coupling_size_MHz": 80.4, "highest_NQR_line_MHz": 21.6}, "C1": {"Vzz_1e21_V_per_m2": -1.03, "asymmetry": 0.87}, "C2": {"Vzz_1e21_V_per_m2": -6.19, "asymmetry": 0.09}, "C3": {"Vzz_1e21_V_per_m2": -1.93, "asymmetry": 0.98}, "C4": {"Vzz_1e21_V_per_m2": -6.58, "asymmetry": 0.1}, "C5": {"Vzz_1e21_V_per_m2": -4.49, "asymmetry": 0.89}, "C6": {"Vzz_1e21_V_per_m2": 4.62, "asymmetry": 0.08}, "C7": {"Vzz_1e21_V_per_m2": -2.78, "asymmetry": 0.12}, "C8": {"Vzz_1e21_V_per_m2": -1.98, "asymmetry": 0.05}, "O1": {"Vzz_1e21_V_per_m2": 16.2, "asymmetry": 0.36, "isotope": "17O", "quadrupole_coupling_size_MHz": 10.0, "highest_NQR_line_MHz": 2.93}, "O2": {"Vzz_1e21_V_per_m2": 0.92, "asymmetry": 0.21, "isotope": "17O", "quadrupole_coupling_size_MHz": 0.568, "highest_NQR_line_MHz": 0.169}, "O3": {"Vzz_1e21_V_per_m2": 1.35, "asymmetry": 0.91, "isotope": "17O", "quadrupole_coupling_size_MHz": 0.834, "highest_NQR_line_MHz": 0.224}, "O4": {"Vzz_1e21_V_per_m2": -10.9, "asymmetry": 0.33, "isotope": "17O", "quadrupole_coupling_size_MHz": 6.72, "highest_NQR_line_MHz": 1.98}, "O5": {"Vzz_1e21_V_per_m2": 21.4, "asymmetry": 0.52, "isotope": "17O", "quadrupole_coupling_size_MHz": 13.3, "highest_NQR_line_MHz": 3.8}, "N1": {"Vzz_1e21_V_per_m2": -3.9, "asymmetry": 0.59, "isotope": "14N", "quadrupole_coupling_size_MHz": 1.93, "highest_NQR_line_MHz": 1.73}, "N2": {"Vzz_1e21_V_per_m2": -4.15, "asymmetry": 0.7, "isotope": "14N", "quadrupole_coupling_size_MHz": 2.05, "highest_NQR_line_MHz": 1.89}, "N3": {"Vzz_1e21_V_per_m2": 7.39, "asymmetry": 0.96, "isotope": "14N", "quadrupole_coupling_size_MHz": 3.65, "highest_NQR_line_MHz": 3.61}, "H1": {"Vzz_1e21_V_per_m2": 3.11, "asymmetry": 0.12, "isotope": "2H", "quadrupole_coupling_size_MHz": 0.215, "highest_NQR_line_MHz": 0.168}, "H2": {"Vzz_1e21_V_per_m2": 2.81, "asymmetry": 0.08, "isotope": "2H", "quadrupole_coupling_size_MHz": 0.194, "highest_NQR_line_MHz": 0.15}, "H3": {"Vzz_1e21_V_per_m2": 2.78, "asymmetry": 0.09, "isotope": "2H", "quadrupole_coupling_size_MHz": 0.192, "highest_NQR_line_MHz": 0.148}, "H4": {"Vzz_1e21_V_per_m2": 2.66, "asymmetry": 0.06, "isotope": "2H", "quadrupole_coupling_size_MHz": 0.184, "highest_NQR_line_MHz": 0.141}, "H5": {"Vzz_1e21_V_per_m2": 2.79, "asymmetry": 0.08, "isotope": "2H", "quadrupole_coupling_size_MHz": 0.193, "highest_NQR_line_MHz": 0.148}, "H6": {"Vzz_1e21_V_per_m2": 2.99, "asymmetry": 0.09, "isotope": "2H", "quadrupole_coupling_size_MHz": 0.207, "highest_NQR_line_MHz": 0.16}, "H7": {"Vzz_1e21_V_per_m2": 2.33, "asymmetry": 0.26, "isotope": "2H", "quadrupole_coupling_size_MHz": 0.161, "highest_NQR_line_MHz": 0.131}, "H8": {"Vzz_1e21_V_per_m2": 2.73, "asymmetry": 0.08, "isotope": "2H", "quadrupole_coupling_size_MHz": 0.188, "highest_NQR_line_MHz": 0.145}, "Cl": {"Vzz_1e21_V_per_m2": 15.2, "asymmetry": 0.07, "Vzz_axis": "towards a neighbouring Ru", "isotope": "35Cl", "quadrupole_coupling_size_MHz": 30.1, "highest_NQR_line_MHz": 15.1}}}, "structure": {"cell": {"a": 6.274, "b": 7.887, "c": 11.509, "alpha": 95.46, "beta": 89.7, "gamma": 93.92}, "sites": [["Ru", "2i", 0.0169, 0.2162, 0.2334], ["C", "2i", 0.0065, 0.4379, 0.6489], ["C", "2i", 0.1668, 0.2836, 0.105], ["C", "2i", 0.1864, 0.5079, 0.3975], ["C", "2i", 0.1998, 0.8972, 0.8602], ["C", "2i", 0.1893, 0.0061, 0.225], ["C", "2i", 0.263, 0.737, 0.128], ["C", "2i", 0.2807, 0.2968, 0.6933], ["C", "2i", 0.2935, 0.4556, 0.7548], ["O", "2i", 0.1307, 0.8799, 0.1424], ["O", "2i", 0.2639, 0.3255, 0.0263], ["O", "2i", 0.3388, 0.9643, 0.9144], ["O", "2i", 0.3425, 0.9925, 0.2891], ["O", "2i", 0.4079, 0.2956, 0.4002], ["N", "2i", 0.0992, 0.2885, 0.6278], ["N", "2i", 0.1233, 0.5417, 0.7264], ["N", "2i", 0.2323, 0.3563, 0.3566], ["H", "2i", 0.045, 0.1887, 0.57], ["H", "2i", 0.1878, 0.6503, 0.0587], ["H", "2i", 0.2676, 0.6747, 0.2084], ["H", "2i", 0.2844, 0.5848, 0.463], ["H", "2i", 0.3826, 0.1917, 0.6906], ["H", "2i", 0.4124, 0.5114, 0.8169], ["H", "2i", 0.4054, 0.1736, 0.3639], ["H", "2i", 0.4242, 0.7791, 0.1033], ["Cl", "2i", 0.1643, 0.882, 0.5945]], "relaxed_in": "r²SCAN+rVV10", "starting_structure": "a measured one from the Crystallography Open Database"}, "ground_state": {"method": "r²SCAN+rVV10", "program": "dft", "energy_above_hull_meV_per_atom": 246, "magnetic_order": "none"}, "notes_on_the_results": {"notes": ["By Löwdin's projections, Cl's p orbital along the axis of Vzz holds 1.70 electrons, and the two across it 1.94 each on average. These counts move charge from anions to cations, so they compare only between sites with like neighbours, and to about 0.03 electron. In our tests such counts followed large changes of a gradient, but not always those of about 10%.", "Where the asymmetry is near 1, Vzz's sign and axis say little."]}, "run_times": {"this_property": ["r²SCAN+rVV10 single point with electric field gradients (52 atoms, 80 k-points): 44 s on 16 vCPUs (Intel Xeon).", "r²SCAN+rVV10 single point (52 atoms, 80 k-points): 28 s on 16 vCPUs (AMD EPYC).", "Together these used 19 vCPU-minutes."]}}